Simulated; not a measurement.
{"formula": "Cs2RbVCl6", "space_group": "Fm-3m", "property": "magnetic ordering temperature, exchange couplings and magnons", "method": {"name": "r²SCAN+U+rVV10 (U = 1 eV on V) fit to collinear orders' energies, with a classical Monte Carlo", "program": "The DFT code and UppASD 6.0.2", "known_error": "On oxides and fluorides with a U it was mostly too low, and came within a quarter of the measured ordering temperature for 7 of 9 in our first test but only 1 of 11 in a second, where it gave 0.1 to 2 times the measured one, and it was far too high for a ferromagnetic iodide."}, "notes": ["These values belong to the calculated collinear order, which may well not be the real one, and another order would have others.", "The couplings are from the energies of collinear orders, with the relaxed crystal held. 8 runs were made, in cells of up to 40 atoms. The k-meshes have 9 to 27 points.", "The Curie–Weiss temperature is much rougher than an ordering temperature, and can have the wrong sign where couplings compete.", "With the same couplings, quantum spins S would have mean-field and Curie–Weiss temperatures (S + 1)/S times as large as these classical ones.", "With a U the couplings and magnons may still be too strong. Classical spins order too low, which can hide that in the temperature.", "The remaining notes are on the crystal's structure and ground state.", "In our tests on five chlorides and bromides, the gap in r²SCAN with a U was up to 1.5 eV too narrow.", "r²SCAN+U+rVV10 can choose the wrong magnetic order, or give one to a crystal that really has none."], "caution": "Some of these results are doubtful; see the notes after them.", "values": {"curie_temperature_K": null}, "structure": {"cell": {"a": 10.834}, "sites": [["Cs", "8c", 0.25, 0.25, 0.25], ["Rb", "4a", 0, 0, 0], ["V", "4b", 0.5, 0.5, 0.5], ["Cl", "24e", 0.28, 0, 0]], "relaxed_in": "r²SCAN+U+rVV10 (U = 1 eV on V)", "starting_structure": "a calculated one from the Alexandria database"}, "ground_state": {"method": "r²SCAN+U+rVV10", "program": "dft", "energy_above_hull_meV_per_atom": 15, "magnetic_order": "ferromagnetic", "kind_of_order_is_decided_in_this_method": false}, "notes_on_the_results": {"notes": ["The fit is too poor for any of the figures below to be given as a value. Such a misfit comes from couplings of more than two spins, from orbitals that are filled differently in different orders, or from longer couplings than could be fitted.", "They are fitted to E = −Σ J e·e over pairs of unit vectors, so a positive J favours parallel spins. There is 1 coupling, out to 7.7 Å, which takes in those of longer bonds. The fit misses the energies by 0.04 meV per spin, where those energies span 0.16 meV per spin. The spins are V 2.0 μB, by the orders' net moments.", "The chief couplings in meV, each with the first atom's number of such neighbours: V–V −0.01 (12 at 7.66 Å).", "All of one atom's couplings add up to: V −0.14 meV.", "Cooled in UppASD, the model ends in a spiral or canted state, 0.10 meV per spin below this order. In that state the V–V pairs at 7.66 Å that are parallel in this order have a mean cosine of −0.33.", "In a classical Monte Carlo (UppASD) the cooled state orders at 0.06 K, against 0.18 K in mean field. That state isn't the collinear order that was calculated. In one direction its order has next to no stiffness, since its layers or chains are hardly coupled or since couplings cancel, and a lone layer or chain of such spins never quite orders. So the Monte Carlo's figure is only an estimate: the temperature at which the order spreads across the finite sample that was simulated, or across one of its layers. Whether and where the real crystal orders would depend on its anisotropy and on quantum fluctuations, which are left out. The Curie–Weiss temperature is −0.55 K for these classical spins.", "The remaining notes are on the crystal's structure and ground state.", "The magnetic order is undecided, since the lowest states are too close to rank with confidence. The spins lie 7.7 Å or more apart and hardly couple, so they would be paramagnetic at all but the lowest temperatures.", "The gap depends on the order: in r²SCAN+U+rVV10 and on the same k-points, another state, with opposed spins and no net moment, has a gap that is 0.07 eV wider."]}, "run_times": {"this_property": ["r²SCAN+U+rVV10 single point, 2 runs (20 atoms, 3×3×3 k-mesh, spin-polarised): 57 to 62 s each on 4 vCPUs (Intel Xeon).", "r²SCAN+U+rVV10 single point, 6 runs (spin-polarised): from 9 s (40 atoms, 9 k-points) to 20 s (20 atoms, 25 k-points) on 16 vCPUs, summing to 92 s.", "UppASD, classical Heisenberg Monte Carlo temperature scan with the model's ground state (1 spin and 6 couplings per cell, supercells of some thousands of spins): 22 s on 16 vCPUs (AMD EPYC).", "Together these used 38 vCPU-minutes."]}}